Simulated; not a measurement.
{"material": "amorphous SiO₂/largely crystalline HfO₂ with an oxide layer of 75% Ti and 25% Eu", "family": "dipole layers between amorphous silica and largely crystalline hafnia", "design": {"dopant": "Eu", "codopant": "Ti", "share": 75}, "added_cations_1e14_per_cm2": {"Eu": 1.81, "Ti": 5.44}, "method": "Learned potentials made this structure. NEP89 quenched the two films, and PET-MAD relaxed them, and then, with every mass set to 25 u, melted the middle of the stack at 5000 K, held it at 3200 K for 4.5 ps, cooled it to 1400 K in 9 ps and then to 100 K, and relaxed it. r²SCAN in VASP at 420 eV (PAW, Γ point, dipole correction) then relaxed it for up to 12 steps, towards 0.12 eV/Å. Atoms tagged 0 stayed where the potentials put them, and those tagged 2 moved as one body. A threshold shift is the vacuum step of a blank, which is the same stack with a layer of HfO₂, less this stack's. The learned potential is poor for open 4f shells, so it melted Y in place of Eu, and only the DFT relaxation tells the two apart. There Eu is trivalent, with its 4f electrons held in the core, so their levels are left out of the gap. Our DFT code has no PAW file of Eu, Gd or Yb with 4f in the core, so VASP calculated these cells. The undoped ones are our DFT code's.", "check_against_measurements": "This method missed its check: for six elements, differences between mean shifts were 0.32 V off, where 0.25 was allowed and predicting no change gives 0.44. That supports a large change's direction, and not its size. The other quantities are unchecked. No measured shift was compared for Eu. Measured with Ti alone, in other stacks: about +0.25 V for 1 nm of its oxide (Maeng et al., Applied Physics Letters 96, 082905, 2010).", "limits": "There is no silicon channel, gate metal or fixed charge, and the layer was put at the interface by hand. The potentials have no explicit long-range electrostatics. PET-MAD's energies favour large dipoles more than r²SCAN's do, so it probably exaggerates differences between layers. The slab's free faces can set its gap. The melt's height is fixed by an assumed volume for each oxide, which the added thickness mostly repeats.", "note": "This is one small glass. Its step scatters from glass to glass by 0.6 to 1.2 V, depending on the layer, so only the mean of many is a prediction. A state's shares are of its weight inside VASP's PAW spheres, and another division would give other shares.", "zero_of_the_shifts": "The blank only adds HfO₂ to HfO₂, which should shift nothing, yet its vacuum step lies 0.26 ± 0.05 V from that of the stack with no layer, for an unknown cause. So the zero of these shifts is unsure by about that much, and those from the blank were mostly more negative than the measured ones. This layer's mean shift is negative from the blank and positive from the stack with no layer, so the calculation doesn't show which way it moves a threshold.", "threshold_shift_of_all_cells_V": {"mean": -0.197, "standard_error": 0.057, "cells": 125, "mean_from_the_stack_with_no_layer": 0.061}, "r2SCAN": {"vacuum_step_hafnia_less_silica_eV": -1.179, "slab_gap_eV": 3.131, "highest_filled_state_shares": {"O": 0.87, "Si": 0.0, "Hf": 0.11, "Ti": 0.0, "Eu": 0.01}, "lowest_empty_state_shares": {"O": 0.12, "Si": 0.01, "Hf": 0.0, "Ti": 0.86, "Eu": 0.0}, "threshold_shift_V": -0.37, "largest_force_left_eV_per_angstrom": 0.163, "dopants": {"Eu": {"effective_coordination_number": 6.16, "oxygen_bond_angstrom": 2.354, "share_of_its_oxygens_on_Si": 0.31, "share_of_its_oxygens_on_Hf": 0.54}, "Ti": {"effective_coordination_number": 4.61, "oxygen_bond_angstrom": 1.9, "share_of_its_oxygens_on_Si": 0.42, "share_of_its_oxygens_on_Hf": 0.46}}, "Si_O_Si_bridges": 41, "oxygens_on_one_Si": 14, "O_O_bonds": 0}, "structure_from_the_learned_potentials": {"cell_angstrom": [10.5, 10.5, 29.0], "elements": "O O Si O O O O O O O Si O O O Si Si O O Si Si O O Si Si O O Si O Si Si O Si Si Si Si Si O Si Si O Si O Si O O O O O Si O O O O O O Si O O O O O O O Si O O Si O O O O O Hf O O Hf O O O O O Hf Hf Hf O Hf O O O O Hf O O O Hf O O Hf Hf O O O O O O O Hf O O O Hf Hf Hf O O O O O O O O Hf O O O Hf Hf Hf O Hf O Hf O O Hf O O O O Hf Hf Hf O O O O Ti O Ti O O Ti Ti Ti O O Ti O O O O O O O Eu Eu O", "tags": "01011101001011010000100101111100011100000000010100001111011111011111100021121221221111222221221111221121121221112112212122112112122221121122122111111111111111111111111", "positions_angstrom": [[8.918, 8.432, 8.336], [4.961, 8.08, 14.594], [9.775, 1.052, 7.102], [8.047, 10.08, 10.113], [0.309, 9.9, 10.163], [5.538, 10.145, 10.77], [4.837, 8.443, 7.934], [6.257, 3.345, 15.676], [6.283, 1.078, 8.55], [0.777, 1.049, 6.515], [6.252, 7.166, 14.066], [5.702, 6.305, 5.505], [1.891, 1.761, 9.192], [5.075, 6.805, 9.969], [7.134, 6.383, 6.378], [3.994, 9.972, 11.178], [3.78, 4.45, 5.25], [2.109, 9.531, 5.39], [1.842, 8.138, 6.231], [5.511, 2.351, 7.904], [0.138, 9.338, 15.325], [2.535, 3.349, 7.204], [4.111, 5.93, 5.901], [8.466, 4.52, 10.458], [6.579, 3.515, 7.681], [6.085, 5.668, 14.697], [0.583, 1.021, 9.867], [4.342, 4.993, 11.541], [3.592, 8.12, 13.722], [9.354, 9.1, 9.815], [4.159, 5.885, 7.525], [8.142, 3.76, 7.403], [2.794, 3.078, 8.773], [1.025, 9.258, 14.004], [2.754, 4.887, 11.168], [7.488, 2.367, 12.324], [8.94, 2.442, 6.802], [2.239, 0.499, 6.088], [9.228, 8.556, 6.745], [8.087, 7.658, 5.976], [5.133, 6.892, 8.368], [8.111, 5.044, 6.378], [3.501, 2.99, 5.939], [4.367, 2.756, 8.973], [4.866, 2.257, 6.43], [0.445, 1.885, 11.24], [2.849, 6.98, 5.582], [7.0, 5.156, 10.71], [3.508, 9.333, 8.263], [3.264, 0.193, 7.369], [6.653, 6.576, 7.92], [2.259, 8.384, 7.8], [9.553, 7.828, 10.802], [9.815, 5.249, 11.011], [0.851, 0.207, 13.301], [6.879, 4.245, 14.498], [0.204, 7.961, 6.288], [2.478, 4.361, 9.663], [6.789, 1.843, 10.965], [6.102, 6.89, 12.452], [7.37, 8.081, 14.729], [0.006, 2.709, 13.754], [8.663, 4.085, 8.914], [6.712, 0.505, 10.051], [3.26, 9.568, 9.813], [8.69, 3.308, 11.61], [5.648, 5.928, 11.214], [1.903, 6.282, 11.173], [8.026, 1.256, 13.299], [9.102, 10.183, 6.493], [2.8, 1.732, 5.157], [9.939, 0.973, 8.722], [10.248, 7.994, 23.416], [4.961, 10.456, 20.117], [9.879, 4.779, 17.846], [6.747, 2.746, 23.419], [1.426, 0.028, 20.239], [1.5, 4.04, 23.79], [3.248, 1.271, 22.029], [3.617, 8.041, 17.915], [10.246, 9.246, 21.833], [3.248, 2.745, 23.417], [6.563, 9.249, 16.336], [6.897, 8.876, 19.761], [6.18, 4.968, 17.892], [10.18, 8.991, 19.794], [8.498, 1.601, 23.843], [3.248, 6.522, 22.031], [6.749, 6.521, 22.03], [8.496, 9.29, 23.791], [8.498, 5.409, 22.318], [5.127, 0.055, 16.513], [10.249, 6.524, 22.027], [1.497, 1.599, 23.841], [5.102, 1.031, 18.333], [0.437, 5.441, 13.347], [8.525, 10.419, 20.146], [10.312, 4.026, 19.607], [3.248, 7.995, 23.418], [4.997, 1.599, 23.842], [6.812, 10.254, 18.311], [8.582, 7.842, 19.688], [10.247, 1.272, 22.03], [9.208, 2.186, 16.482], [8.188, 10.372, 16.298], [4.998, 6.849, 23.843], [4.955, 6.661, 18.511], [6.747, 9.245, 21.834], [10.247, 3.996, 21.836], [6.454, 7.818, 17.786], [6.609, 3.911, 19.615], [9.722, 4.004, 16.098], [6.749, 7.994, 23.418], [1.478, 5.087, 20.211], [3.639, 5.129, 17.995], [4.994, 4.04, 23.791], [8.494, 4.041, 23.793], [1.88, 2.81, 18.96], [6.748, 1.272, 22.031], [1.385, 1.214, 16.726], [8.5, 6.849, 23.843], [4.998, 0.159, 22.318], [1.412, 8.193, 19.159], [4.169, 2.566, 17.101], [3.247, 3.995, 21.833], [3.258, 4.082, 19.674], [2.536, 2.576, 15.892], [1.496, 0.159, 22.315], [5.034, 5.275, 20.203], [4.997, 5.409, 22.318], [4.997, 9.289, 23.791], [8.496, 0.16, 22.318], [6.747, 3.994, 21.835], [5.039, 7.914, 20.072], [3.274, 9.135, 19.689], [1.496, 9.29, 23.789], [7.052, 2.253, 18.547], [8.45, 4.684, 20.154], [3.248, 9.244, 21.833], [10.248, 2.745, 23.419], [8.561, 0.926, 18.094], [1.497, 5.41, 22.318], [1.496, 6.849, 23.843], [10.348, 10.15, 18.126], [2.022, 3.742, 12.137], [8.44, 4.565, 14.696], [0.271, 6.803, 11.778], [3.829, 8.811, 12.286], [2.014, 5.605, 14.787], [10.021, 2.071, 19.103], [0.692, 8.113, 12.953], [0.063, 3.833, 12.432], [4.918, 4.178, 16.628], [1.903, 1.62, 12.623], [3.568, 4.508, 15.403], [2.566, 9.066, 14.585], [1.247, 1.112, 18.632], [1.548, 6.779, 15.927], [3.05, 0.163, 18.353], [1.153, 4.029, 15.676], [3.204, 0.795, 11.698], [3.07, 6.61, 13.624], [2.84, 1.907, 14.116], [4.805, 2.744, 19.632], [1.697, 8.756, 16.939], [9.491, 0.768, 14.777], [6.592, 3.516, 13.071]]}, "structure_after_r2SCAN": {"cell_angstrom": [10.5, 10.5, 29.0], "elements": "O O Si O O O O O O O Si O O O Si Si O O Si Si O O Si Si O O Si O Si Si O Si Si Si Si Si O Si Si O Si O Si O O O O O Si O O O O O O Si O O O O O O O Si O O Si O O O O O Hf O O Hf O O O O O Hf Hf Hf O Hf O O O O Hf O O O Hf O O Hf Hf O O O O O O O Hf O O O Hf Hf Hf O O O O O O O O Hf O O O Hf Hf Hf O Hf O Hf O O Hf O O O O Hf Hf Hf O O O O Ti O Ti O O Ti Ti Ti O O Ti O O O O O O O Eu Eu O", "tags": "01011101001011010000100101111100011100000000010100001111011111011111100021121221221111222221221111221121121221112112212122112112122221121122122111111111111111111111111", "positions_angstrom": [[8.918, 8.432, 8.336], [4.822, 8.101, 14.588], [9.775, 1.052, 7.102], [8.024, 10.099, 10.107], [0.266, 9.927, 10.209], [5.522, 10.112, 10.788], [4.837, 8.443, 7.934], [6.102, 3.321, 15.592], [6.283, 1.078, 8.55], [0.777, 1.049, 6.515], [6.104, 7.156, 14.076], [5.702, 6.305, 5.505], [1.89, 1.762, 9.21], [5.043, 6.818, 9.964], [7.134, 6.383, 6.378], [3.972, 9.965, 11.197], [3.78, 4.45, 5.25], [2.109, 9.531, 5.39], [1.842, 8.138, 6.231], [5.511, 2.351, 7.904], [-0.105, 9.264, 15.114], [2.535, 3.349, 7.204], [4.111, 5.93, 5.901], [8.404, 4.533, 10.44], [6.579, 3.515, 7.681], [5.84, 5.653, 14.671], [0.565, 1.044, 9.886], [4.3, 5.0, 11.543], [3.445, 8.12, 13.71], [9.323, 9.11, 9.826], [4.159, 5.885, 7.525], [8.142, 3.76, 7.403], [2.794, 3.078, 8.773], [0.902, 9.295, 13.875], [2.713, 4.881, 11.18], [7.358, 2.392, 12.282], [8.94, 2.442, 6.802], [2.239, 0.499, 6.088], [9.228, 8.556, 6.745], [8.087, 7.658, 5.976], [5.133, 6.892, 8.368], [8.111, 5.044, 6.378], [3.501, 2.99, 5.939], [4.367, 2.756, 8.973], [4.866, 2.257, 6.43], [0.416, 1.956, 11.237], [2.849, 6.98, 5.582], [6.953, 5.186, 10.69], [3.508, 9.333, 8.263], [3.264, 0.193, 7.369], [6.653, 6.576, 7.92], [2.259, 8.384, 7.8], [9.465, 7.82, 10.794], [9.772, 5.228, 10.966], [0.779, 0.272, 13.236], [6.681, 4.259, 14.424], [0.204, 7.961, 6.288], [2.46, 4.344, 9.674], [6.695, 1.858, 10.917], [6.035, 6.898, 12.458], [7.218, 8.033, 14.79], [-0.194, 2.782, 13.75], [8.663, 4.085, 8.914], [6.67, 0.49, 10.05], [3.247, 9.614, 9.807], [8.585, 3.315, 11.586], [5.596, 5.94, 11.212], [1.873, 6.277, 11.129], [7.876, 1.279, 13.258], [9.102, 10.183, 6.493], [2.8, 1.732, 5.157], [9.939, 0.973, 8.722], [9.856, 7.942, 23.316], [4.62, 10.385, 20.019], [9.518, 4.84, 17.775], [6.355, 2.694, 23.319], [1.046, 0.059, 20.144], [1.108, 3.988, 23.69], [2.855, 1.219, 21.929], [3.272, 7.987, 17.876], [9.854, 9.194, 21.733], [2.856, 2.693, 23.316], [6.294, 9.235, 16.297], [6.528, 8.845, 19.678], [5.869, 4.943, 17.859], [9.815, 8.996, 19.713], [8.106, 1.548, 23.743], [2.855, 6.47, 21.931], [6.357, 6.469, 21.93], [8.104, 9.237, 23.691], [8.106, 5.357, 22.218], [4.808, -0.024, 16.471], [9.856, 6.472, 21.927], [1.104, 1.546, 23.741], [4.793, 0.97, 18.252], [0.333, 5.451, 13.262], [8.176, 10.412, 20.063], [9.859, 4.054, 19.525], [2.856, 7.943, 23.318], [4.605, 1.547, 23.742], [6.507, 10.227, 18.24], [8.227, 7.846, 19.611], [9.855, 1.22, 21.93], [8.93, 2.266, 16.496], [7.882, 10.429, 16.258], [4.606, 6.797, 23.743], [4.614, 6.617, 18.444], [6.355, 9.192, 21.734], [9.855, 3.944, 21.736], [6.094, 7.802, 17.737], [6.202, 3.856, 19.562], [9.464, 4.056, 16.033], [6.357, 7.942, 23.318], [1.1, 4.93, 20.098], [3.325, 5.084, 17.902], [4.601, 3.988, 23.691], [8.102, 3.989, 23.693], [1.712, 2.771, 18.428], [6.356, 1.22, 21.931], [1.036, 1.058, 16.535], [8.108, 6.796, 23.743], [4.605, 0.107, 22.218], [1.058, 8.195, 19.153], [4.017, 2.502, 16.989], [2.855, 3.943, 21.733], [2.893, 4.023, 19.53], [2.218, 2.582, 16.079], [1.104, 0.107, 22.215], [4.624, 5.213, 20.115], [4.605, 5.357, 22.218], [4.605, 9.237, 23.691], [8.104, 0.108, 22.218], [6.355, 3.942, 21.735], [4.683, 7.853, 20.009], [2.934, 9.074, 19.613], [1.104, 9.238, 23.689], [6.707, 2.222, 18.511], [8.032, 4.686, 20.075], [2.856, 9.192, 21.733], [9.856, 2.693, 23.319], [8.232, 0.948, 18.035], [1.105, 5.358, 22.218], [1.104, 6.797, 23.743], [9.996, 10.162, 18.043], [1.994, 3.754, 12.174], [8.23, 4.644, 14.61], [0.228, 6.783, 11.726], [3.75, 8.781, 12.27], [1.809, 5.569, 14.717], [9.76, 2.102, 19.045], [0.707, 8.158, 12.794], [-0.028, 3.783, 12.345], [4.72, 4.13, 16.514], [1.928, 1.668, 12.672], [3.33, 4.464, 15.36], [2.411, 9.084, 14.544], [0.916, 1.07, 18.503], [1.281, 6.765, 15.824], [2.708, 0.11, 18.275], [0.903, 4.041, 15.707], [3.251, 0.806, 11.784], [2.948, 6.6, 13.638], [2.627, 1.963, 14.266], [4.427, 2.685, 19.554], [1.372, 8.78, 16.85], [9.352, 0.794, 14.79], [6.434, 3.544, 12.987]]}, "run_times": ["melt and quench of 2 cells with the learned potential PET-MAD, 64 runs (167 atoms): 2,162 to 5,588 s each on 4 vCPUs (AMD EPYC, Intel Xeon).", "r²SCAN relaxation in VASP, 128 runs (167 atoms): 905 to 18,581 s each on 16 vCPUs (AMD EPYC, Intel Xeon).", "HSE06 single point in VASP, 4 runs (167 atoms): 1,545 to 2,309 s each on 16 vCPUs (AMD EPYC)."]}